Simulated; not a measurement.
{"formula": "C11H11BF2O3S", "space_group": "P-1", "property": "band gap under pressure", "method": {"name": "r²SCAN+rVV10, from cells of slightly less and more volume with the shape and atoms relaxed, at 0 K", "program": "dft", "known_error": "In our tests of r²SCAN on nine mostly stiff crystals without moments, the gap's dE/d ln V was on average 1.0 eV from the measured one and its dE/dP 7 meV per GPa, though a soft crystal's error per GPa can be many times that."}, "notes": ["Its molecules, chains or layers are only weakly bound to one another, so the modulus, and any slope per GPa, is rough.", "The remaining notes are on the crystal's structure and ground state.", "In a crystal of molecules, the gap in r²SCAN+rVV10 was typically 35 to 45% narrower than by G₀W₀ in our tests."], "caution": "Some of these results are doubtful; see the notes after them.", "values": {"gap_slope_with_pressure_meV_per_GPa": -28.2, "gap_slope_with_log_volume_eV": 0.32, "least_direct_gap_slope_with_log_volume_eV": 0.54, "hydrostatic_bulk_modulus_GPa": 11.3}, "structure": {"cell": {"a": 7.919, "b": 7.805, "c": 10.808, "alpha": 104.11, "beta": 101.79, "gamma": 113.22}, "sites": [["C", "2i", 0.0169, 0.2509, 0.4664], ["C", "2i", 0.095, 0.2112, 0.6908], ["C", "2i", 0.1537, 0.2686, 0.5867], ["C", "2i", 0.1748, 0.7891, 0.548], ["C", "2i", 0.2286, 0.2274, 0.8025], ["C", "2i", 0.2493, 0.5984, 0.0531], ["C", "2i", 0.297, 0.8181, 0.6721], ["C", "2i", 0.3513, 0.3418, 0.5995], ["C", "2i", 0.3737, 0.1079, 0.1357], ["C", "2i", 0.4265, 0.3043, 0.8147], ["C", "2i", 0.4879, 0.3614, 0.7119], ["H", "2i", 0.0573, 0.8504, 0.3173], ["H", "2i", 0.1836, 0.1785, 0.8813], ["H", "2i", 0.1789, 0.5904, 0.9529], ["H", "2i", 0.1948, 0.4492, 0.0582], ["H", "2i", 0.2307, 0.8008, 0.4658], ["H", "2i", 0.2211, 0.6925, 0.1305], ["H", "2i", 0.2203, 0.0694, 0.1149], ["H", "2i", 0.3605, 0.581, 0.2811], ["H", "2i", 0.3969, 0.3832, 0.519], ["H", "2i", 0.3894, -0.005, 0.0641], ["H", "2i", 0.4538, 0.2541, 0.1303], ["B", "2i", 0.025, 0.7141, 0.7546], ["O", "2i", 0.0845, 0.2722, 0.3667], ["O", "2i", 0.2379, 0.8, 0.7738], ["O", "2i", 0.4535, 0.6837, 0.0722], ["S", "2i", 0.4601, 0.1155, 0.3053], ["F", "2i", 0.0033, 0.8194, 0.8676], ["F", "2i", 0.0441, 0.4854, 0.2593]], "relaxed_in": "r²SCAN+rVV10", "starting_structure": "a measured one from the Crystallography Open Database"}, "ground_state": {"method": "r²SCAN+rVV10", "program": "dft", "energy_above_hull_meV_per_atom": 169, "band_gap_eV": 2.38, "magnetic_order": "none"}, "notes_on_the_results": {"notes": ["With 2% less and more volume (steps of 0.02 in ln V), and the shape and atoms relaxed, the pressure changes by +0.25 and −0.20 GPa, which is a bulk modulus of 11.3 GPa. Each 1% of volume changes a by 0.39%, b by 0.19% and c by 0.60%, and the angles too.", "The r²SCAN+rVV10 gap changes by −8 meV when squeezed and by +5 meV when stretched, so dE/d ln V is 0.32 eV and dE/dP is −28.2 meV per GPa.", "The least direct gap changes by −12 meV when squeezed and by +9 meV when stretched, so its dE/d ln V is 0.54 eV and its dE/dP is −48.0 meV per GPa.", "A slope of under 1 eV in the volume is within the method's error, so even its sign is unsure."]}, "run_times": {"this_property": ["r²SCAN+rVV10 relaxation in a fixed cell, 11 runs (58 atoms, 75 k-points): from 45 s (1 step) to 3.2 min (11 steps) on 16 vCPUs (Intel Xeon), summing to 18 min.", "r²SCAN+rVV10 single point with band energies, 3 runs (58 atoms, 18 k-points, bands at 54 k-points): 19 to 29 s each on 16 vCPUs (Intel Xeon), summing to 68 s.", "Together these used 5.1 vCPU-hours."]}}